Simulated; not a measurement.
{"formula": "Mg2SnO4", "space_group": "Imma", "property": "point defect", "of": {"defect": "O vacancy", "site": ["O", "8h", 0, 0.0181, 0.2357]}, "method": {"name": "HSE06 supercell at one k-point, with the atoms held where r²SCAN left them after a search in PBEsol, and corrected for its size", "program": "VASP 6.6.1, with our DFT code for the band gap and the permittivities, and pydefect 0.10.1 for the correction", "known_error": "Seven anion vacancies' levels were 0.5 eV from measured ones on average."}, "notes": ["VASP then ran HSE06 on three of the defect's structures and on the perfect cell, with the atoms held. Those are the states that were stable in r²SCAN or might become so, and the hybrid hasn't tested any other charge. The valence-band top is the perfect cell's highest level, moved by r²SCAN's step from its k-point to the true top, and the gap of 4.5 eV is HSE06's by our DFT code. These values leave out spin–orbit coupling, which hardly changes the ground state's gap.", "The remaining notes are on the crystal's structure and ground state.", "The gap in r²SCAN is typically 20 to 30% too narrow, by our tests."], "caution": "Some of these results are doubtful; see the notes after them.", "values": {"host_band_gap_eV": 4.48, "stable_charges": [2, 1, 0], "further_charges_may_be_stable": true, "transition_levels": [{"charges": "+2/+1", "above_valence_band_eV": 2.55, "below_conduction_band_eV": 1.92}, {"charges": "+1/0", "above_valence_band_eV": 2.79, "below_conduction_band_eV": 1.68}]}, "structure": {"cell": {"a": 6.046, "b": 6.216, "c": 8.596}, "sites": [["Mg", "4c", 0.25, 0.25, 0.25], ["Mg", "4e", 0, 0.25, 0.6371], ["Sn", "4a", 0, 0, 0], ["O", "8h", 0, 0.0181, 0.2357], ["O", "8i", 0.2334, 0.25, 0.0037]], "relaxed_in": "r²SCAN", "starting_structure": "a calculated one from the Materials Project"}, "ground_state": {"method": "r²SCAN", "program": "our DFT code", "energy_above_hull_meV_per_atom": 10, "magnetic_order": "none"}, "notes_on_the_results": {"notes": ["Charges from +2 to 0 were calculated, in a supercell of 84 atoms whose images lie 10.5 Å apart. There, at one mean-value k-point, away from Γ, VASP relaxed seven defect structures with PBEsol, and then, with r²SCAN, the best at each charge that the defect held. A relaxation stops, often at its first step in the second functional, once it is predicted to gain under 4 meV more in the first or 8 meV in the second, and that gain is counted. One that runs out of steps may have up to 50 meV left. The size correction (after Kumagai and Oba) uses a static permittivity of 7.5 to 8.8 by axis. Of two sites it is on the one that is lowest at a charge of +2, by 0.54 eV in PBEsol. Its other charges were started only there, and on another site its levels may differ.", "As the Fermi level rises through the gap, the defect's charge goes from +2 to +1, then 0. (+2/+1) lies 2.55 eV above the valence-band top and 1.92 eV below the conduction-band bottom. (+1/0) lies 2.79 eV above the valence-band top and 1.68 eV below the conduction-band bottom. No negative state was found to be stable in the gap.", "Counting from the valence-band top, the study from r²SCAN's energies, in the same gap, has (+2/+1) at 2.45 eV; (+1/0) at 2.82 eV.", "At a charge of +2, its 3 nearest Mg (at first 1.99 to 2.09 Å away) move by 0.2 to 0.7 Å outwards, and its nearest Sn (at first 2.03 Å away) moves about 0.25 Å outwards. At a charge of +1, with one unpaired electron and 36% of the atoms' spin on one Sn, its 3 nearest Mg (at first 1.99 to 2.09 Å away) move about 0.25 Å outwards, and its nearest Sn (at first 2.03 Å away) moves by under 0.05 Å on average. At a charge of 0, its 3 nearest Mg (at first 1.99 to 2.09 Å away) move about 0.15 Å outwards, and its nearest Sn (at first 2.03 Å away) moves about 0.25 Å inwards.", "No run was made at a negative charge, since the search stops where PBEsol shows no level of the defect's own for more electrons, so such a state isn't ruled out.", "HSE06 often makes so wide a gap too narrow, by a few tenths of an eV or, in the widest, by over 2 eV, so levels may lie further from one edge or both than is given, and one just inside the true gap may be missed.", "The remaining notes are on the crystal's structure and ground state.", "The crystal lies 10 meV per atom above another structure of this formula, one from Alexandria in space group P4_122."]}, "run_times": {"this_property": ["Our DFT code, r²SCAN single point (14 atoms, 4×4×4 k-mesh): 9 s on 4 vCPUs (AMD EPYC).", "Our DFT code, HSE06 single point with band energies (14 atoms, 3×3×3 k-mesh, bands at 1 k-point): 14 s on 16 vCPUs (AMD EPYC).", "Our DFT code, r²SCAN single point with band energies (14 atoms, 5×5×5 k-mesh, bands at 4 k-points): 11 s on 4 vCPUs (AMD EPYC).", "Our DFT code, r²SCAN DFPT Γ-point phonons, permittivity and Born charges with their ground state (14 atoms, 4×4×4 k-mesh, further k-points of its own for the field's response): 23 s on 16 vCPUs (AMD EPYC).", "pydefect, finite-size charge corrections, 9 runs: 2 to 3 s each on 4 vCPUs (AMD EPYC), summing to 24 s.", "Its runs, timed or not, include those on the perfect crystal, and the semilocal search for the defect's structures."]}}